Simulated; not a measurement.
{"material": "amorphous SiO₂/largely crystalline HfO₂ with an oxide layer of 50% Be and 50% Mg", "family": "dipole layers between amorphous silica and largely crystalline hafnia", "design": {"dopant": "Mg", "codopant": "Be", "share": 50}, "added_cations_1e14_per_cm2": {"Be": 3.63, "Mg": 3.63}, "method": "Learned potentials made this structure. NEP89 quenched the two films, and PET-MAD relaxed them, and then, with every mass set to 25 u, melted the middle of the stack at 5000 K, held it at 3200 K for 4.5 ps, cooled it to 1400 K in 9 ps and then to 100 K, and relaxed it. r²SCAN at 500 eV (PAW, Γ point, dipole correction) then relaxed it for up to 12 steps, towards 0.12 eV/Å. Atoms tagged 0 stayed where the potentials put them, and those tagged 2 moved as one body. The undoped stacks' and crystalline oxides' values were calculated beforehand in the DFT code, with the same PAW files. A threshold shift is the vacuum step of a blank, which is the same stack with a layer of HfO₂, less this stack's.", "check_against_measurements": "This method missed its check: for six elements, differences between mean shifts were 0.32 V off, where 0.25 was allowed and predicting no change gives 0.44. That supports a large change's direction, and not its size. The other quantities are unchecked. No measured shift was compared for Be.", "limits": "There is no silicon channel, gate metal or fixed charge, and the layer was put at the interface by hand. The potentials have no explicit long-range electrostatics. PET-MAD's energies favour large dipoles more than r²SCAN's do, so it probably exaggerates differences between layers. The slab's free faces can set its gap. The melt's height is fixed by an assumed volume for each oxide, which the added thickness mostly repeats.", "note": "This is one small glass. Its step scatters from glass to glass by 0.6 to 1.2 V, depending on the layer, so only the mean of many is a prediction. A state's shares are as the DFT code divides it among the atoms, and another division would give other shares.", "zero_of_the_shifts": "The blank only adds HfO₂ to HfO₂, which should shift nothing, yet its vacuum step lies 0.26 ± 0.05 V from that of the stack with no layer, for an unknown cause. So the zero of these shifts is unsure by about that much, and those from the blank were mostly more negative than the measured ones. This layer's mean shift is negative from the blank and positive from the stack with no layer, so the calculation doesn't show which way it moves a threshold.", "threshold_shift_of_all_cells_V": {"mean": -0.134, "standard_error": 0.073, "cells": 125, "mean_from_the_stack_with_no_layer": 0.137}, "r2SCAN": {"vacuum_step_hafnia_less_silica_eV": -0.625, "slab_gap_eV": 4.247, "highest_filled_state_shares": {"Si": 0.03, "O": 0.94, "Hf": 0.0, "Mg": 0.02, "Be": 0.01}, "lowest_empty_state_shares": {"Si": 0.0, "O": 0.4, "Hf": 0.59, "Mg": 0.0, "Be": 0.0}, "threshold_shift_V": -0.794, "largest_force_left_eV_per_angstrom": 0.067, "dopants": {"Be": {"effective_coordination_number": 3.09, "oxygen_bond_angstrom": 1.556, "share_of_its_oxygens_on_Si": 0.77, "share_of_its_oxygens_on_Hf": 0.54}, "Mg": {"effective_coordination_number": 4.54, "oxygen_bond_angstrom": 2.055, "share_of_its_oxygens_on_Si": 0.47, "share_of_its_oxygens_on_Hf": 0.76}}, "Si_O_Si_bridges": 39, "oxygens_on_one_Si": 18, "O_O_bonds": 0}, "structure_from_the_learned_potentials": {"cell_angstrom": [10.5, 10.5, 28.0], "elements": "Si O O Si Si Si Si O O Si Si O Si O O O O O O Si O O Si O O O O Si O Si O Si O O O O O O Si O O O Si O Si O Si Si O Si O Si Si O O Si O O O O O O O Si O Si O O O O O O O O O Hf Hf Hf O O O Hf O Hf O Hf O Hf Hf Hf O O O Hf O O Hf Hf O O Hf Hf O O O Hf O O Hf O O Hf O O O O O Hf Hf O O Hf O O Hf O O Hf Hf O O O O O O O O O O O Hf O O O O O O Mg Be O O Mg O O Mg Be Be O Mg Be", "tags": "0001100000110101011101100110010111110111010011111000110111100100101010101212122222122221221121121121212111221112112121221122122221112112112111221111111111111111", "positions_angstrom": [[0.76, 0.581, 6.086], [4.452, 4.374, 8.252], [8.65, 3.185, 6.975], [3.583, 3.611, 12.472], [9.967, 3.693, 10.64], [4.683, 7.5, 6.785], [5.706, 1.906, 6.178], [0.191, 9.733, 6.792], [2.17, 0.05, 5.433], [8.631, 1.666, 6.386], [7.424, 7.274, 11.065], [4.353, 8.026, 10.71], [9.533, 9.768, 7.935], [0.881, 5.103, 15.17], [4.379, 6.017, 6.172], [6.392, 1.738, 11.609], [1.183, 1.844, 7.011], [0.829, 2.82, 10.816], [7.186, 7.919, 14.368], [7.778, 2.136, 12.317], [5.341, 3.475, 5.914], [5.58, 10.042, 9.513], [7.378, 6.374, 13.958], [3.704, 10.429, 7.688], [3.813, 7.754, 8.141], [4.672, 10.318, 11.98], [10.21, 4.989, 11.606], [9.352, 4.511, 7.579], [2.787, 3.875, 6.275], [1.291, 3.719, 14.437], [4.206, 8.718, 5.795], [0.988, 8.645, 17.686], [10.173, 9.839, 9.41], [9.421, 6.316, 16.67], [2.237, 4.073, 13.186], [8.638, 0.771, 12.839], [7.197, 1.58, 5.636], [6.763, 8.708, 11.471], [4.007, 4.847, 9.736], [6.84, 6.222, 12.305], [8.646, 0.603, 7.628], [5.35, 5.214, 10.48], [1.56, 3.396, 7.222], [2.054, 3.38, 8.768], [3.203, 7.632, 9.625], [4.787, 4.52, 12.932], [9.892, 6.332, 12.355], [2.238, 2.35, 10.033], [1.931, 8.591, 9.879], [7.62, 7.162, 7.934], [9.89, 1.242, 5.393], [4.726, 0.668, 8.718], [5.325, 9.292, 10.932], [3.255, 3.706, 10.797], [8.622, 8.436, 7.931], [1.026, 9.9, 10.293], [7.217, 6.916, 9.516], [4.028, 1.605, 9.893], [6.705, 5.448, 15.042], [9.582, 4.357, 9.175], [0.354, 4.46, 6.943], [8.994, 7.348, 11.43], [4.675, 0.869, 5.458], [4.265, 4.461, 6.627], [0.654, 9.842, 11.875], [3.661, 10.243, 6.063], [2.896, 6.048, 9.787], [8.454, 5.859, 7.35], [9.922, 9.192, 14.049], [5.608, 1.663, 7.795], [7.646, 3.066, 13.6], [6.298, 7.531, 7.047], [1.043, 7.656, 16.436], [6.531, 1.597, 22.605], [7.442, 5.152, 18.33], [5.092, 1.596, 21.079], [0.018, 0.705, 13.827], [10.348, 5.091, 21.075], [6.205, 10.344, 20.792], [8.975, 5.09, 22.543], [3.679, 6.851, 20.6], [10.343, 1.595, 21.076], [9.879, 3.458, 16.814], [5.09, 8.597, 21.085], [3.677, 10.349, 20.597], [7.678, 10.344, 22.177], [8.937, 3.335, 20.592], [3.887, 6.938, 18.492], [7.681, 6.843, 22.178], [7.681, 3.34, 22.175], [9.79, 1.083, 15.704], [2.265, 6.011, 18.109], [3.719, 8.601, 22.557], [0.668, 5.27, 17.244], [4.76, 5.028, 18.85], [8.931, 6.845, 20.593], [3.945, 10.358, 18.512], [8.735, 10.293, 17.135], [1.279, 8.596, 22.604], [9.992, 5.11, 18.941], [2.428, 6.845, 22.182], [8.6, 3.212, 18.364], [6.214, 3.344, 20.784], [10.192, 1.852, 18.854], [7.808, 1.252, 17.986], [3.541, 3.247, 18.515], [0.964, 3.343, 20.784], [6.536, 5.092, 22.605], [0.798, 1.809, 17.202], [2.526, 8.793, 18.257], [7.798, 8.489, 17.517], [2.43, 3.343, 22.178], [5.236, 6.91, 16.888], [4.695, 9.169, 14.663], [0.957, 6.845, 20.791], [4.937, 8.599, 19.054], [0.955, 10.346, 20.791], [8.685, 6.817, 18.405], [2.426, 10.346, 22.181], [8.971, 8.595, 22.548], [7.197, 3.224, 16.641], [6.016, 8.689, 16.057], [3.721, 1.596, 22.554], [3.686, 3.342, 20.596], [6.041, 4.89, 16.87], [6.206, 6.846, 20.794], [1.284, 5.093, 22.604], [10.342, 8.596, 21.077], [5.097, 5.093, 21.08], [8.99, 6.082, 13.74], [3.819, 2.015, 12.543], [10.352, 8.155, 18.805], [8.927, 10.346, 20.59], [1.67, 3.556, 17.953], [4.384, 3.655, 16.691], [6.531, 8.594, 22.607], [4.854, 1.698, 18.97], [1.791, 0.767, 9.92], [1.278, 1.599, 22.606], [7.408, 10.289, 15.578], [3.858, 0.277, 13.901], [2.661, 1.276, 17.797], [3.724, 5.094, 22.549], [8.971, 1.59, 22.55], [1.928, 0.244, 14.145], [2.132, 2.748, 15.466], [0.612, 7.199, 12.93], [8.746, 3.08, 15.154], [3.691, 2.67, 15.69], [4.613, 1.582, 15.18], [5.278, 10.235, 17.08], [10.43, 7.063, 14.996], [8.726, 2.828, 11.147], [0.033, 2.817, 13.941], [7.977, 9.631, 13.743], [4.908, 1.421, 11.469], [5.651, 5.194, 11.929], [0.374, 10.138, 17.348], [6.22, 1.421, 16.496], [0.298, 8.71, 12.855]]}, "structure_after_r2SCAN": {"cell_angstrom": [10.5, 10.5, 28.0], "elements": "Si O O Si Si Si Si O O Si Si O Si O O O O O O Si O O Si O O O O Si O Si O Si O O O O O O Si O O O Si O Si O Si Si O Si O Si Si O O Si O O O O O O O Si O Si O O O O O O O O O Hf Hf Hf O O O Hf O Hf O Hf O Hf Hf Hf O O O Hf O O Hf Hf O O Hf Hf O O O Hf O O Hf O O Hf O O O O O Hf Hf O O Hf O O Hf O O Hf Hf O O O O O O O O O O O Hf O O O O O O Mg Be O O Mg O O Mg Be Be O Mg Be", "tags": "0001100000110101011101100110010111110111010011111000110111100100101010101212122222122221221121121121212111221112112121221122122221112112112111221111111111111111", "positions_angstrom": [[0.76, 0.581, 6.086], [4.452, 4.374, 8.252], [8.65, 3.185, 6.975], [3.565, 3.64, 12.437], [9.977, 3.705, 10.635], [4.683, 7.5, 6.785], [5.706, 1.906, 6.178], [0.191, 9.733, 6.792], [2.17, 0.05, 5.433], [8.631, 1.666, 6.386], [7.402, 7.293, 11.03], [4.33, 8.046, 10.71], [9.533, 9.768, 7.935], [0.83, 5.196, 15.054], [4.379, 6.017, 6.172], [6.344, 1.805, 11.541], [1.183, 1.844, 7.011], [0.833, 2.814, 10.818], [7.169, 7.989, 14.307], [7.733, 2.193, 12.247], [5.341, 3.475, 5.914], [5.58, 10.04, 9.497], [7.363, 6.447, 13.9], [3.704, 10.429, 7.688], [3.813, 7.754, 8.141], [4.665, 10.354, 11.948], [10.226, 5.01, 11.59], [9.352, 4.511, 7.579], [2.787, 3.875, 6.275], [1.241, 3.81, 14.33], [4.206, 8.718, 5.795], [0.944, 8.762, 17.556], [10.162, 9.851, 9.405], [9.382, 6.442, 16.555], [2.217, 4.162, 13.102], [8.585, 0.83, 12.771], [7.197, 1.58, 5.636], [6.758, 8.732, 11.436], [4.001, 4.865, 9.726], [6.814, 6.263, 12.266], [8.646, 0.603, 7.628], [5.338, 5.241, 10.47], [1.56, 3.396, 7.222], [2.054, 3.38, 8.768], [3.191, 7.64, 9.619], [4.795, 4.502, 12.905], [9.89, 6.377, 12.29], [2.245, 2.352, 10.024], [1.918, 8.601, 9.843], [7.62, 7.162, 7.934], [9.89, 1.242, 5.393], [4.726, 0.668, 8.718], [5.311, 9.306, 10.921], [3.264, 3.719, 10.763], [8.622, 8.436, 7.931], [1.029, 9.917, 10.26], [7.173, 6.92, 9.491], [4.017, 1.607, 9.879], [6.681, 5.512, 14.958], [9.582, 4.357, 9.175], [0.354, 4.46, 6.943], [8.979, 7.348, 11.337], [4.675, 0.869, 5.458], [4.265, 4.461, 6.627], [0.667, 9.896, 11.835], [3.661, 10.243, 6.063], [2.882, 6.058, 9.779], [8.454, 5.859, 7.35], [9.874, 9.255, 13.976], [5.608, 1.663, 7.795], [7.596, 3.154, 13.504], [6.298, 7.531, 7.047], [1.019, 7.793, 16.297], [6.472, 1.71, 22.468], [7.389, 5.264, 18.206], [5.034, 1.709, 20.942], [-0.036, 0.789, 13.764], [10.29, 5.204, 20.938], [6.146, 10.458, 20.656], [8.917, 5.203, 22.406], [3.62, 6.964, 20.463], [10.284, 1.708, 20.939], [9.822, 3.566, 16.691], [5.032, 8.71, 20.948], [3.618, 10.462, 20.46], [7.62, 10.457, 22.04], [8.879, 3.449, 20.455], [3.825, 7.056, 18.361], [7.622, 6.956, 22.041], [7.623, 3.454, 22.038], [9.718, 1.186, 15.613], [2.201, 6.127, 17.988], [3.661, 8.714, 22.42], [0.616, 5.372, 17.126], [4.703, 5.134, 18.718], [8.872, 6.959, 20.456], [3.889, 10.475, 18.379], [8.687, 10.404, 17.079], [1.22, 8.709, 22.467], [9.936, 5.22, 18.81], [2.37, 6.959, 22.045], [8.545, 3.33, 18.244], [6.155, 3.457, 20.647], [10.131, 1.952, 18.724], [7.747, 1.37, 17.887], [3.479, 3.361, 18.392], [0.906, 3.456, 20.647], [6.478, 5.205, 22.468], [0.747, 1.915, 17.083], [2.476, 8.909, 18.134], [7.726, 8.593, 17.438], [2.371, 3.456, 22.042], [5.177, 6.995, 16.766], [4.664, 9.232, 14.582], [0.899, 6.958, 20.654], [4.883, 8.709, 18.918], [0.897, 10.46, 20.654], [8.625, 6.928, 18.288], [2.367, 10.46, 22.044], [8.913, 8.708, 22.411], [7.135, 3.32, 16.537], [5.977, 8.77, 15.988], [3.662, 1.709, 22.417], [3.628, 3.455, 20.459], [5.969, 4.977, 16.773], [6.147, 6.959, 20.657], [1.226, 5.206, 22.468], [10.284, 8.709, 20.94], [5.038, 5.206, 20.944], [8.969, 6.154, 13.667], [3.739, 2.032, 12.482], [10.301, 8.268, 18.664], [8.869, 10.459, 20.454], [1.602, 3.663, 17.848], [4.32, 3.742, 16.569], [6.473, 8.708, 22.47], [4.795, 1.812, 18.841], [1.791, 0.776, 9.867], [1.22, 1.712, 22.469], [7.374, 10.379, 15.506], [3.789, 0.32, 13.854], [2.633, 1.403, 17.628], [3.666, 5.207, 22.412], [8.912, 1.703, 22.413], [1.861, 0.308, 14.12], [2.067, 2.841, 15.366], [0.594, 7.273, 12.846], [8.685, 3.189, 15.053], [3.617, 2.728, 15.611], [4.542, 1.642, 15.099], [5.239, 10.331, 16.972], [10.384, 7.184, 14.901], [8.709, 2.858, 11.095], [-0.009, 2.9, 13.832], [7.933, 9.71, 13.693], [4.874, 1.445, 11.436], [5.65, 5.203, 11.916], [0.337, 10.256, 17.237], [6.174, 1.509, 16.395], [0.285, 8.784, 12.81]]}, "run_times": ["melt and quench of 2 cells with the learned potential PET-MAD, 64 runs (160 atoms): 2,148 to 7,943 s each on 4 vCPUs (AMD EPYC, Intel Xeon).", "r²SCAN relaxation, 126 runs (160 atoms): 101 to 791 s each on 16 vCPUs (AMD EPYC, Intel Xeon).", "HSE06 single point, 4 runs (160 atoms): 426 to 880 s each on 16 vCPUs (AMD EPYC, Intel Xeon)."]}